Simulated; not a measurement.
{"formula": "Ru2Sb3P", "space_group": "Pm", "property": "lattice thermal conductivity", "of": {"temperature_K": 300}, "method": {"name": "the phonons' Boltzmann equation with three-phonon, four-phonon and isotope scattering but none by electrons, and wave-like tunnelling between branches, on forces from r²SCAN", "program": "The DFT code, phono3py 4.13 and FourPhonon 1.3, with our own scripts for the force constants", "known_error": "In our test of r²SCAN near 300 K on 44 crystals that are bonded in three dimensions, it lay typically 13% above single crystals' measured values and 50% above polycrystals', and one in ten was off by a factor of 2. None of those was a metal or a magnet, or held hydrogen."}, "notes": ["Sb and P are ordered here on sites with like surroundings, over which a real sample may mix them at random. The conductivity is the ordered model's. Scattering by disorder is left out, so the disordered alloy's may be several times lower, above all where it mixes unlike masses.", "The conductivity is a mean over directions, for the perfect lattice as it is at 0 K, whether or not that survives to this temperature.", "The force constants were fitted to the forces in 244 randomly displaced supercells, without the long-range forces of Born charges, for which the crystal's gap in r²SCAN is too narrow.", "The strongest bonds set the cubic forces' share, which says little of a loosely held atom.", "The carriers' medians are weighted by the heat that each mode carries, and that of the free path needn't be the product of the other two. These medians follow whichever modes still carry the heat, so more scattering can raise them.", "Branches are counted from the lowest at each wavevector.", "The phonons' mesh has 2,079 wavevectors, and a listed mode's share of the heat is that of all its equivalent wavevectors together. The modes nearest Γ also stand for the longer waves that the mesh misses, so their shares, and those of the lowest frequencies, depend on the mesh.", "The grains' walls are taken to scatter every phonon. The values by axis within one grain include tunnelling.", "As calculated, the crystal has no gap, or one of under 0.1 eV. Heat that electrons carry, which is most of a good metal's, is left out, and so is their scattering of phonons.", "An element's sites are numbered in the order in which the structure lists them.", "The heat capacity and the diffusivity too are the vibrations' alone.", "Wavevectors q are in the reciprocal axes of the conventional cell.", "The values leave out spin–orbit coupling."], "caution": "The crystal's structure or ground state is in some doubt; see the notes after the results.", "values": {"conductivity_W_per_m_K": 15, "conductivity_by_axis_W_per_m_K": {"a": 14, "b": 17, "c": 14}, "principal_conductivities_W_per_m_K": [12, 16, 17], "isotopically_pure_conductivity_W_per_m_K": 15, "conductivity_in_100_nm_grains_W_per_m_K": 8.6, "conductivity_by_axis_within_one_100_nm_grain_W_per_m_K": {"a": 7.1, "b": 11, "c": 7.7}, "frequency_below_which_heat_is_carried_in_100_nm_grains_cm-1": {"50%": 96, "90%": 169}, "percent_of_heat_by_the_lowest_three_branches_in_100_nm_grains": 60, "lattice_thermal_diffusivity_mm2_per_s": 7.6, "isochoric_heat_capacity_MJ_per_m3_K": 1.94, "heat_carriers": {"median_free_path_nm": 62, "median_speed_km_per_s": 2.6, "median_lifetime_ps": 22, "percent_of_heat_capacity_that_carries_half_the_heat": 2.0}, "frequency_below_which_heat_is_carried_cm-1": {"50%": 75, "90%": 154}, "percent_of_heat_by_frequency_cm-1": {"0 to 20": 4, "20 to 40": 18, "40 to 60": 16, "60 to 80": 17, "80 to 100": 14, "100 to 120": 8, "120 to 140": 9, "140 to 160": 6, "160 to 180": 4, "over 180": 5}, "percent_of_heat_by_branch": {"1": 24, "2": 21, "3": 28, "4": 6, "5": 3, "6": 3, "7 to 18": 14}, "modes_that_carry_the_most_heat": [{"branch": 3, "at": "q = (1/11, 0, 0)", "equivalent_wavevectors": 2, "frequency_cm-1": 29, "speed_km_per_s": 5.4, "lifetime_ps": 170, "percent_of_heat": 2.1}, {"branch": 3, "at": "q = (0, 1/21, 1/9)", "equivalent_wavevectors": 4, "frequency_cm-1": 39, "speed_km_per_s": 5.3, "lifetime_ps": 78, "percent_of_heat": 1.6}, {"branch": 1, "at": "q = (0, 0, 1/9)", "equivalent_wavevectors": 2, "frequency_cm-1": 15, "speed_km_per_s": 2.6, "lifetime_ps": 380, "percent_of_heat": 1.2}, {"branch": 3, "at": "q = (1/11, 1/21, 0)", "equivalent_wavevectors": 4, "frequency_cm-1": 41, "speed_km_per_s": 5.4, "lifetime_ps": 56, "percent_of_heat": 1.2}, {"branch": 3, "at": "q = (0, 1/21, 0)", "equivalent_wavevectors": 2, "frequency_cm-1": 26, "speed_km_per_s": 5.0, "lifetime_ps": 110, "percent_of_heat": 1.1}, {"branch": 3, "at": "q = (0, 0, 1/9)", "equivalent_wavevectors": 2, "frequency_cm-1": 34, "speed_km_per_s": 5.9, "lifetime_ps": 62, "percent_of_heat": 1.0}, {"branch": 1, "at": "q = (0, 1/21, 0)", "equivalent_wavevectors": 2, "frequency_cm-1": 14, "speed_km_per_s": 2.7, "lifetime_ps": 330, "percent_of_heat": 1.0}, {"branch": 3, "at": "q = (1/11, 1/21, −1/9)", "equivalent_wavevectors": 4, "frequency_cm-1": 52, "speed_km_per_s": 5.6, "lifetime_ps": 47, "percent_of_heat": 1.0}], "heat_capacity_weighted_anharmonic_linewidth_percent_of_frequency": 0.56, "cubic_forces_at_classical_thermal_displacements_percent_of_harmonic": 13, "four_phonon_percent_of_heat_carrying_phonons_scattering": 4, "tunnelling_percent_of_conductivity": 0}, "structure": {"cell": {"a": 5.785, "b": 3.141, "c": 6.535, "beta": 92.05}, "sites": [["Ru", "1a", 0, 0, 0], ["Ru", "1b", 0.4575, 0.5, 0.4652], ["Sb", "1a", 0.1529, 0, 0.6305], ["Sb", "1a", 0.7867, 0, 0.3438], ["Sb", "1b", 0.6365, 0.5, 0.8585], ["P", "1b", 0.2821, 0.5, 0.1288]], "relaxed_in": "r²SCAN", "starting_structure": "a calculated one from the Open Quantum Materials Database"}, "ground_state": {"method": "r²SCAN", "program": "dft", "energy_above_hull_meV_per_atom": 88, "magnetic_order": "none"}, "notes_on_the_results": {"notes": ["The direction of the lowest principal value lies 40° from the normal to b and c.", "The conductivity would be 4% higher without four-phonon scattering, and 2% lower in the relaxation-time approximation.", "Our own correction for the longest sound waves, which phono3py's mesh samples poorly, gives 8% of the conductivity.", "By the fitted force constants, the lowest optical mode at Γ is 92 cm⁻¹, moving the atoms mostly along b, with 97% of its kinetic energy on Sb (69% on Sb3 and 16% on Sb2); and the lowest mode of the waves that double the cell, at q = (0, 0, 1/2), is 61 cm⁻¹, moving the atoms mostly along b, with 80% of its kinetic energy on Sb (37% on Sb1 and 33% on Sb2) and 20% on Ru (20% on Ru2). A mode can be low because its atoms are heavy, so these shares needn't show which atom is held most loosely.", "A separate calculation of its harmonic spectrum, by frozen waves, found no imaginary mode at its own wavevectors.", "The remaining notes are on the crystal's structure and ground state.", "In r²SCAN, a gap as narrow as this crystal's is often half the real one, or less."]}, "run_times": {"this_property": ["Drawing of randomly displaced supercells: 1 s on 4 vCPUs (AMD EPYC).", "r²SCAN single point, 248 runs: from 5 s (18 atoms, 48 k-points) to 58 s (30 atoms, 36 k-points) on 16 vCPUs, summing to 73 min.", "phono3py and FourPhonon, phonon Boltzmann transport with three-phonon scattering and randomly sampled four-phonon processes, after a fit of force constants to given forces (6 atoms, 2,079 three-phonon q-points): 6.2 min on 16 vCPUs (Intel Xeon).", "Together these used 21 vCPU-hours."]}}